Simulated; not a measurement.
{"formula": "CrFe4Ir", "space_group": "F-43m", "property": "electric field gradients and quadrupole couplings", "method": {"name": "r²SCAN", "program": "dft", "known_error": "In our tests on 74 crystals, none a known magnet or with a U, 83 quadrupole couplings lay typically 10% from the measured ones, but small ones can be far off, and in four salts with nearly degenerate d orbitals Fe's Mössbauer splittings were mostly 1.6 to 3 times too large."}, "notes": ["The gradients are for atoms at rest. Vzz is the tensor's principal value of largest size.", "Spin–orbit coupling is left out, which can move the gradients at and beside Ir. In our tests it moved some heavy elements' by next to nothing, and Bi's in Bi₂Se₃ by over half.", "The gradients are those of the magnetic state, whose order, uneven filling of the orbitals or slight distortion can give a site a gradient or an asymmetry that the structure's symmetry forbids. Where it makes a site's atoms differ, the largest is given.", "The remaining notes are on the crystal's structure and ground state.", "r²SCAN puts the magnetic metals Cr, Fe and Co too low in energy beside many of their compounds, so one that has been made can seem unstable, most of all where that element is among its competing phases.", "r²SCAN can give a metal moments that are too large, or that the real one lacks, and can choose the wrong order."], "values": {"sites": {"Cr": {"Vzz_1e21_V_per_m2": 0.0}, "Fe": {"Vzz_1e21_V_per_m2": -6.96, "asymmetry": 0.0, "Vzz_axis": "along ⟨111⟩"}, "Ir": {"Vzz_1e21_V_per_m2": 0.0}}}, "structure": {"cell": {"a": 6.716}, "sites": [["Cr", "4a", 0, 0, 0], ["Fe", "16e", 0.6245, 0.6245, 0.6245], ["Ir", "4c", 0.25, 0.25, 0.25]], "relaxed_in": "r²SCAN", "starting_structure": "a calculated one from the Alexandria database"}, "ground_state": {"method": "r²SCAN", "program": "dft", "energy_above_hull_meV_per_atom": 113, "magnetic_order": "ferrimagnetic"}, "notes_on_the_results": {"notes": ["Among the atoms of Fe, Vzz lies along 4 different directions.", "By Löwdin's projections, Fe's d orbitals hold 6.76 electrons, and dxy + dx²−y² − (dxz + dyz)/2 − dz² is −0.20, with z along the axis of Vzz. These counts move charge from anions to cations, so they compare only between sites with like neighbours, and to about 0.03 electron. A positive imbalance makes Vzz more positive, but uneven p orbitals, which aren't counted, often outweigh it."]}, "run_times": {"this_property": ["r²SCAN single point with electric field gradients, 2 runs (6 atoms, spin-polarised): 87 s (14×14×14 k-mesh) and 1.9 min (17×17×17 k-mesh) on 4 vCPUs (AMD EPYC).", "r²SCAN single point (6 atoms, 11×11×11 k-mesh, spin-polarised): 35 s on 4 vCPUs (Intel Xeon).", "Together these used 16 vCPU-minutes."]}}